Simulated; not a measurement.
{"formula": "IrSb3", "space_group": "Im-3", "property": "sound speeds, the Debye temperature, and rough estimates of the thermal conductivity", "method": {"name": "Christoffel's equation for sound, starting from the crystal as relaxed in SCAN", "program": "VASP 6.6.1", "run_in": "SCAN", "by_quantity": ["Debye temperature, longitudinal speed of sound, transverse speed of sound: SCAN, from the elastic constants"], "in_general": "The elastic constants, from strained cells in the ground state's own method, give the speeds and the Debye temperature. Cahill's model gives the conductivity of a glass, and Slack's formula a rough one for the crystal, with no scattering calculated and the anharmonicity guessed from Poisson's ratio. In our test on 51 measured crystals, with r²SCAN's elastic constants, Slack's was typically off by a factor of 2.6, either way. The ground state's own program gives the stresses. Our own scripts fit the elastic constants to them, and apply the published formulas."}, "values": {"longitudinal_sound_speed_of_a_polycrystal_in_km/s": 4.71, "shear_sound_speed_of_a_polycrystal_in_km/s": 2.74, "Debye_mean_of_the_sound_speeds_in_km/s": 3.03, "highest_sound_speed_in_any_direction_in_km/s": 4.93, "lowest_sound_speed_in_any_direction_in_km/s": 2.57, "acoustic_impedance_of_a_polycrystal_in_MRayl": 43.8, "Debye_temperature_from_the_elastic_constants_in_K": 309, "least_lattice_thermal_conductivity_at_300_K_by_Cahill's_model_in_W/(m_K)": 0.62, "lattice_thermal_conductivity_at_300_K_by_Slack's_formula_in_W/(m_K)": 9.4}, "structure": {"cell": {"a": 9.27}, "sites": [["Ir", "8c", 0.25, 0.25, 0.25], ["Sb", "24g", 0, 0.1541, 0.3388]], "relaxed_in": "SCAN", "starting_structure": "a measured one from the Crystallography Open Database"}, "notes_on_the_results": {"notes": ["Sound, from the elastic constants by VASP's SCAN: in a polycrystal 4.71 km/s lengthwise and 2.74 in shear, from a bulk modulus of 113 GPa, a shear modulus of 69.9 GPa and a density of 9.30 g/cm³. Its acoustic impedance is 43.8 MRayl.", "The three waves' speeds in km/s are 4.93, 2.57 and 2.57 along a. Over all directions they range from 2.57 to 4.93.", "Debye temperature: 309 K, from a mean speed of 3.03 km/s, which is over the single crystal's directions and weights the slowest waves most.", "Cahill's model gives 0.62 W/(m K) at 300 K for the conductivity that its lattice would have as a glass, which is roughly the least that it could have.", "Slack's formula gives 9.4 W/(m K) at 300 K, for 16 atoms in the primitive cell and a Grüneisen parameter of 1.47, which is only guessed from Poisson's ratio, 0.24. No scattering of phonons was calculated."]}, "run_times": {"this_calculation": ["The learned potential PET-OMat, finite-difference Hessian to precondition DFT's relaxation, 2 runs (16 atoms): 6 s each on 4 vCPUs (AMD EPYC).", "VASP, SCAN relaxation in a fixed cell for the elastic constants, 2 runs (16 atoms, 7×7×7 k-mesh): 56 min (6 steps) and 64 min (4 steps) on 32 vCPUs.", "Together these used 64 vCPU-hours."]}}